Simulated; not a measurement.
{"title": "A matched pair for the selective deposition of Si₃N₄: Si₂Cl₆, with BuSH as the inhibitor, on Cu(111) and on SiOCH", "precursor": "Si₂Cl₆ [hexachlorodisilane]", "inhibitor": "BuSH [butanethiol]", "co-reactant": "NH₃ [ammonia]", "series": ["Selective deposition: each precursor, after BuSH [butanethiol], on two surfaces. The first is bare Cu(111), and the second is methylated amorphous SiO₂ (a model of SiOCH), with 2.8 Si–CH₃ and 1.4 OH per nm²"], "method": "Plane-wave PAW DFT, on periodic slabs. Learned potentials quenched any glass and proposed the poses and paths, and r²SCAN+rVV10 refined the lowest, so it gives the structures, bond lengths and charges. The other functionals' energies are single points on those structures, with hybrids only where the slab has a gap. A lower pose or path may exist, and only a few sorts of first reaction were searched. On a layer those were up to three sorts at what is left of the surface, and one attack on the inhibitor.", "known_errors": "Such calculations failed our test of whether they predict a measured selectivity. A kinetic rule, which we fixed beforehand, turned their energies into a call of growth on one surface, on the other, or with no selectivity. It was right for 22 of 50 published cases (44%), where always saying “no selectivity” is right for 25. Of the 25 selective cases it got 6 and had 3 backwards, and it called 9 of the other 25 selective. Where all the functionals agreed it was right for 19 of 38. On 24 further cases it got 11, as does that same guess. This tests the slabs, the energies and that rule together, and says nothing of any one energy's accuracy. The simpler comparisons of rates that are given here weren't tested themselves, and neither they nor the methods' agreement should be read as a forecast of whether or where a film grows. Each surface is one small, ideal patch, which is taken to stay as it is. A rate is that of the most reactive site that was found, however scarce, so a face with few such sites can seem as reactive as one with many. Steps, grain boundaries, dirt, later reactions, the precursor's decomposition in the gas and the growth of nuclei are left out, so a ratio of first steps' rates isn't a film's selectivity. This method's transition states missed our check against measurements: r²SCAN+rVV10 put 18 of 19, mostly of small molecules on silicon and metals, lower against the gas than experiments do, and was off by 0.38 eV on average (76% of their mean size, or 3.7 decades in a rate at 250 °C), and rev-vdW-DF2 by 0.30 eV (59%). A second check judged r²SCAN+rVV10's mean errors by pass marks that we fixed beforehand. Its measurements are mostly of small molecules, and its desorptions mostly of weakly bound ones, near 200 K. The 55 free-energy barriers to desorption from metals were 22% off, mostly too high, which passes, but is no better than guessing one value for all (rev-vdW-DF2 was 30% off, mostly too low, and misses). Without Au and Ag r²SCAN+rVV10's error is 32%, which would miss. The 31 on bare oxides and graphite were 18% off, which passes (rev-vdW-DF2 was 29% off, and misses). The 20 prefactors of desorption were 1.5 decades off, mostly too high, which only just passes, but is no better than guessing one value for all. The 16 free-energy barriers to a first reaction on metals were 26% off, mostly too low, which misses (rev-vdW-DF2 was 26% off, mostly too low, and misses). The 14 free-energy barriers to a layer's decomposition on metals were 51% off, mostly too high, which misses, and is no better than guessing one value for all (rev-vdW-DF2 was 50% off, and misses). The worst was four times too high, in a perfect layer that left its fragments no free site, and 3 more layers gave no value. The 10 chances that a precursor reacts at a collision were 4.2 decades off, too high in 8, which misses, and is no better than guessing one value for all (rev-vdW-DF2 was 4.0 decades off, too high in 8, and misses). About half of those references are our estimates from the dose that saturates a face, whereas the calculation is for its best site. The 12 chances that H₂ or CH₄ reacts at a collision with a metal were 1.6 decades off, too high in 12, which passes (rev-vdW-DF2 was 1.0 decades off, too high in 10, and passes). The 43 full layers' densities were 27% off, which misses. On metals the outcome was right for 42 of 43 molecules that react on heating, and 18 of 27 that leave whole, which misses. Another 5 of its slowest cases hadn't ended. No rate was checked for a precursor of Mo, Ru or Hf, on a native oxide, or for any precursor on a layer. The SiOCH slab may not be in its lowest form. ", "definitions": "Energies are electronic ones, in eV, with no zero-point term. A binding energy, a top and a reaction energy count from the surface and the molecule apart, and are negative where they lie lower. A reaction's top is its highest saddle, or what stands in for one, and its products may lie higher still. Its barrier is that top above the whole molecule's bound state, as it's given. No barrier was searched between that state and the gas or a path's start, so the desorption barrier is taken as the binding's size. A reaction's values are those of the site where its path was followed, and its product may lie lower at another. A table of the fastest reaction's rates takes each method's own fastest at each temperature. But on a layer each reaction's way in from the gas was followed too, and gives the top where it's the harder step. A layer's loss counts from the intact layer, with any co-reactant apart. It's that of one of the better-held molecules, so a weaker one may go sooner, and the last ones later. A method that has no value for it is given r²SCAN+rVV10's in the fates. Those and the uptakes are a freshly dosed layer's, before any co-reactant. A star marks what is bound to the surface, and ·H a molecule or ligand that has taken up a hydrogen.", "rates": {"about": "Rates are by transition-state theory, from each named method's energies on r²SCAN+rVV10's structures, with a value for each temperature. The spread is the range of the methods' logarithms. rev-vdW-DF2 and optB88-vdW are close kin, so their agreement shows little. Gases are ideal, with their translation, rigid rotation, symmetry number and spin. Calculated vibrations are r²SCAN+rVV10's harmonic ones, of the whole molecule and of the surface's light atoms that it engages. A small imaginary one counts as real, and any under 50 cm⁻¹ is raised to that. Vibrations from the clean face are r²SCAN+rVV10's harmonic ones for the same sort of state without the inhibitor, so they leave out any entropy that crowding takes. Estimated vibrations come from a rule of ours, which turns a gas's rigid motions into soft vibrations and is fitted to calculated ones, so their prefactors are only typical ones. On 919 calculated states, most of them outside that fit, it misses the free energy's thermal part by 12% on average (about 13-fold in a rate at 280 °C), and by far more with bulky ligands, so it's shifted to match a like calculated state where there is one. Every site is taken to cover 0.2 nm², to match the calculated one, to ignore its neighbours and to trap each molecule that strikes it while it's empty. Desorption follows from that by detailed balance. “At once” marks a constant over kT/h, about 10¹³ s⁻¹, where this theory fails and no spread is given. A reaction's rate is how fast an unreacted site is converted for good, if that were its only reaction. A product can fall back until its by-product leaves, or until a further step uses it up, which is assumed to take a second. Only the time that a site spends unreacted is counted, so a rate can exceed that step's. A layer's group that leaves as a molecule counts as lost only once it's in the gas. An H atom that splits off an arriving molecule on a metal is assumed not to return. The rate includes the wait for a molecule, so it can't exceed the collisions, and methods that all reach that limit may still differ on the barrier. Tunnelling, other conformers and a weakly bound molecule's free gliding are left out, so the spread isn't the whole error. These are single steps on an ideal face, and not rates of growth.", "celsius": [250, 400, 550], "pressures_Pa": {"precursor": 10, "inhibitor": 100, "co-reactant": 100}}, "surfaces": {"Cu(111)": {"is": "bare Cu(111)", "work_function_eV": {"r²SCAN+rVV10": 4.93}}, "SiOCH": {"is": "methylated amorphous SiO₂ (a model of SiOCH), with 2.8 Si–CH₃ and 1.4 OH per nm²", "note": "This is one patch of 1.5 nm² of one glass, whose sites differ from each other and from other patches'. It has strained small rings, and hollows about 5 Å deep. Its methyls are all on top, where a real low-k film also has them inside, and often pores.", "slab's_band_edges_from_the_vacuum_eV": {"r²SCAN+rVV10": {"highest_filled": -7.73, "lowest_empty": -1.43}, "HSE06-D3(BJ)": {"highest_filled": -8.57, "lowest_empty": -1.24}}}}, "precursor_on_the_clean_surfaces": {"Cu(111)": {"cell": "0.88 nm², 64 atoms before the gas, 4×4 k-points and 510 eV", "doubts": ["Some of these results are doubtful; see the notes after them."], "whole_molecule": {"held_by": "no bond or hydrogen bond, going by distances", "shortest_distances_Å": {"its Cl to the face's Cu": 3.2}, "bader_charge_of_the_bound_molecule_e": -0.06, "binding_energy_eV": {"r²SCAN+rVV10": -0.68, "rev-vdW-DF2": -0.49, "optB88-vdW": -0.68, "spread": "0.19 eV (28%)"}, "vibrations": "calculated", "desorption": {"log10_prefactor_per_second_at_400_C": 16.7, "log10_rate_constant_per_second": {"r²SCAN+rVV10": [11.5, 12.7, "at once"], "rev-vdW-DF2": ["at once", "at once", "at once"], "optB88-vdW": [11.5, 12.7, "at once"]}}}, "fastest_reaction_by_r²SCAN+rVV10_at_400_C": {"equation": "Si₂Cl₆ → Si(SiCl₃)Cl₂* + Cl*", "doubts": ["Some of these results are doubtful; see the notes after them."], "sort": "scission of its Si–Cl bond", "lengths_at_its_top_Å": {"Si–Cl, parting": 2.15}, "bader_charge_of_the_gas's_atoms_at_its_end_e": -0.82, "reaction_energy_eV": {"r²SCAN+rVV10": -2.04, "rev-vdW-DF2": -1.45, "optB88-vdW": -1.52, "spread": "0.59 eV (29%)"}, "vibrations": "calculated and estimated", "log10_prefactor_per_second_at_400_C": 12.8, "notes_on_the_results": {"doubts": ["Its reaction energy is that of a lower form of the product, to which no way was calculated."]}}, "other_reactions": [{"equation": "Si₂Cl₆ → Si₂Cl₅* + Cl*", "doubts": ["Some of these results are doubtful; see the notes after them."], "r²SCAN+rVV10": {"reaction_energy_eV": -1.99}, "notes_on_the_results": {"doubts": ["Its reaction energy is that of a lower form of the product, to which no way was calculated."]}}], "notes_on_the_results": {"doubts": ["The search for poses also met a reacted state (Si₂Cl₆ → Si₂Cl₄* + Cl* + Cl*) at about -2.4 eV in r²SCAN+rVV10, below the bound molecule and every product on the surface that is given. No path to it is given, so the molecule may be held more firmly than these values and rates suggest."]}}, "SiOCH": {"cell": "1.45 nm², 109 atoms before the gas, 1×1 k-points and 540 eV", "whole_molecule": {"held_by": "1 hydrogen bond between its Cl and the face's H", "shortest_distances_Å": {"its Cl to the face's H": 2.6}, "bader_charge_of_the_bound_molecule_e": 0.02, "binding_energy_eV": {"r²SCAN+rVV10": -0.54, "rev-vdW-DF2": -0.5, "optB88-vdW": -0.74, "HSE06-D3(BJ)": -0.71, "ωB97M-V": -0.6, "spread": "0.24 eV (44%)"}, "vibrations": "calculated", "desorption": {"log10_rate_constant_per_second": {"r²SCAN+rVV10": [12.7, "at once", "at once"], "rev-vdW-DF2": ["at once", "at once", "at once"], "optB88-vdW": [10.7, 12.1, 12.9], "HSE06-D3(BJ)": [11.0, 12.3, 13.0], "ωB97M-V": [12.2, "at once", "at once"]}}}, "fastest_reaction_by_r²SCAN+rVV10_at_400_C": {"equation": "O–H* + Si₂Cl₆ → O–Si(SiCl₃)Cl₂* + HCl", "sort": "exchange of its Cl with the face's O–H", "lengths_at_its_top_Å": {"O–H, parting": 1.04, "Si–Cl, parting": 2.5, "H–Cl, forming": 1.8, "Si–O, forming": 1.78}, "reaction_energy_with_the_by_product_in_the_gas_eV": {"r²SCAN+rVV10": -0.6, "rev-vdW-DF2": -0.55, "optB88-vdW": -0.77, "HSE06-D3(BJ)": -0.75, "ωB97M-V": -0.69, "spread": "0.22 eV (37%)"}, "desorption_barrier_of_the_by_product_eV": {"r²SCAN+rVV10": 0.15, "rev-vdW-DF2": 0.12, "optB88-vdW": 0.19, "HSE06-D3(BJ)": 0.14, "ωB97M-V": 0.16, "spread": "0.07 eV (47%)"}, "vibrations": "calculated", "log10_prefactor_per_second_at_400_C": 10.9}, "other_reactions": [{"equation": "O–H* + Si₂Cl₆ → O–SiCl₃* + SiHCl₃", "r²SCAN+rVV10": {"reaction_energy_with_the_by_product_in_the_gas_eV": -1.46}}]}}, "inhibitor_on_the_clean_surfaces": {"Cu(111)": {"cell": "0.88 nm², 64 atoms before the gas, 4×4 k-points and 510 eV", "whole_molecule": {"held_by": "1 bond between its S and the face's Cu", "shortest_distances_Å": {"its S to the face's Cu": 2.34}, "bader_charge_of_the_bound_molecule_e": 0.05, "binding_energy_eV": {"r²SCAN+rVV10": -1.14, "rev-vdW-DF2": -0.9, "optB88-vdW": -1.0, "spread": "0.24 eV (21%)"}, "vibrations": "calculated", "desorption": {"log10_prefactor_per_second_at_400_C": 17.0, "log10_rate_constant_per_second": {"r²SCAN+rVV10": [7.0, 9.3, 10.7], "rev-vdW-DF2": [9.3, 11.1, 12.1], "optB88-vdW": [8.4, 10.4, 11.6], "spread": [2.3, 1.8, 1.4]}}}, "fastest_reaction_by_r²SCAN+rVV10_at_400_C": {"equation": "BuSH → SBu* + H*, by S–H scission", "doubts": ["Some of these results are doubtful; see the notes after them."], "sort": "scission of its S–H bond", "lengths_at_its_top_Å": {"S–H, parting": 1.67}, "bader_charge_of_the_gas's_atoms_at_its_end_e": -0.68, "reaction_energy_eV": {"r²SCAN+rVV10": -1.89, "rev-vdW-DF2": -1.42, "optB88-vdW": -1.44, "spread": "0.47 eV (25%)"}, "vibrations": "calculated", "log10_prefactor_per_second_at_400_C": 13.2, "notes_on_the_results": {"doubts": ["By r²SCAN+rVV10 at 400 °C its H could return within a second, so its rate holds only if that H is carried off.", "Its reaction energy is that of a lower form of the product, to which no way was calculated."]}}, "other_reactions": [{"equation": "BuSH → SH* + C₄H₉*", "doubts": ["Some of these results are doubtful; see the notes after them."], "r²SCAN+rVV10": {"reaction_energy_eV": -1.34}, "notes_on_the_results": {"doubts": ["At 400 °C its product mostly falls back.", "Its reaction energy is that of a lower form of the product, to which no way was calculated."]}}]}, "SiOCH": {"cell": "1.45 nm², 109 atoms before the gas, 1×1 k-points and 540 eV", "whole_molecule": {"held_by": "1 hydrogen bond between its S and the face's H and 1 hydrogen bond between its H and the face's O", "shortest_distances_Å": {"its S to the face's H": 2.22, "its H to the face's O": 2.27}, "bader_charge_of_the_bound_molecule_e": 0.06, "binding_energy_eV": {"r²SCAN+rVV10": -0.76, "rev-vdW-DF2": -0.75, "optB88-vdW": -0.96, "HSE06-D3(BJ)": -0.87, "ωB97M-V": -0.77, "spread": "0.21 eV (28%)"}, "vibrations": "calculated", "desorption": {"log10_prefactor_per_second_at_400_C": 16.7, "log10_rate_constant_per_second": {"r²SCAN+rVV10": [10.8, 12.1, 12.9], "rev-vdW-DF2": [10.8, 12.2, 13.0], "optB88-vdW": [8.8, 10.5, 11.6], "HSE06-D3(BJ)": [9.6, 11.2, 12.2], "ωB97M-V": [10.6, 12.0, 12.8], "spread": [2.0, 1.7, 1.4]}}}, "fastest_reaction_by_r²SCAN+rVV10_at_400_C": {"equation": "OH* + BuSH → SBu* + H₂O", "sort": "condensation of its S–H with the face's O–H group", "lengths_at_its_top_Å": {"S–H, parting": 1.76, "Si–O, parting": 1.8, "H–O, forming": 1.11, "Si–S, forming": 2.4}, "reaction_energy_with_the_by_product_in_the_gas_eV": {"r²SCAN+rVV10": 0.29, "rev-vdW-DF2": 0.25, "optB88-vdW": 0.14, "HSE06-D3(BJ)": 0.13, "ωB97M-V": 0.24, "spread": "0.16 eV (55%)"}, "desorption_barrier_of_the_by_product_eV": {"r²SCAN+rVV10": 0.32, "rev-vdW-DF2": 0.26, "optB88-vdW": 0.31, "HSE06-D3(BJ)": 0.26, "ωB97M-V": 0.28, "spread": "0.06 eV (19%)"}, "vibrations": "calculated and estimated", "log10_prefactor_per_second_at_400_C": 11.5}, "other_reactions": [{"equation": "BuSH → SBu* + H*, by S–H scission, opening one of the face's Si–O bonds", "r²SCAN+rVV10": {"reaction_energy_eV": -0.4}, "notes_on_the_results": {"doubts": ["At 400 °C its product mostly falls back."]}}]}}, "inhibitor_layers": {"Cu(111)": {"form": "a layer of C₄H₉S from BuSH, held by S–Cu bonds (BuSH → C₄H₉S* + ½ H₂)", "molecules_in_the_cell": 9, "molecules_per_nm2": 6.1, "height_Å": 7.9, "bonds_to_the_face": {"S–Cu": {"for_each_molecule": 3.0, "mean_Å": 2.31}}, "share_of_the_face_hidden_from_above": 0.97, "widest_opening_from_above_Å": 0.4, "widest_opening_with_one_missing_Å": 2.2, "energy_of_adding_the_first_eV": {"r²SCAN+rVV10": -1.59, "rev-vdW-DF2": -1.2, "optB88-vdW": -1.23, "spread": "0.39 eV (25%)"}, "loss_by_heat": {"equation": "C₄H₉S* → C₄H₉* + S*", "doubts": ["Some of these results are doubtful; see the notes after them."], "reaction_energy_eV": {"r²SCAN+rVV10": 1.39, "rev-vdW-DF2": 1.29, "optB88-vdW": 1.25, "spread": "0.14 eV (10%)"}, "vibrations": "calculated and estimated", "log10_rate_of_crossing_its_top_per_molecule_per_second": {"r²SCAN+rVV10": [-1.6, 1.6, 3.7], "rev-vdW-DF2": [-0.5, 2.5, 4.4], "optB88-vdW": [-0.3, 2.7, 4.6], "spread": [1.3, 1.1, 0.9]}, "notes_on_the_results": {"doubts": ["By r²SCAN+rVV10 at 400 °C its product mostly falls back, so its rate of crossing is an upper limit on its decomposing by this path.", "In C₄H₉S* → C₄H₉* + S* nothing was followed to the gas. Its products lie where the path ended, which may be far above their lowest places. So the molecule may decompose nearly as fast as it crosses that top."]}}, "loss_by_NH₃": {"equation": "C₄H₉S* + NH₃ → BuSH + NH₂*", "doubts": ["Some of these results are doubtful; see the notes after them."], "reaction_energy_with_the_by_product_in_the_gas_eV": {"r²SCAN+rVV10": 2.44, "rev-vdW-DF2": 2.21, "optB88-vdW": 2.37, "spread": "0.23 eV (9%)"}, "vibrations": "calculated", "log10_rate_per_molecule_per_second": {"r²SCAN+rVV10": [-15.4, -10.5, -7.8], "rev-vdW-DF2": [-13.3, -9.6, -7.5], "optB88-vdW": [-14.7, -10.0, -7.4], "spread": [2.1, 0.9, 0.4]}, "notes_on_the_results": {"doubts": ["A stretch of its way has no located saddle, and a higher one may lie there.", "This is of NH₃'s binding. No bound state of the whole molecule was found."]}}}, "SiOCH": {"no_layer": "No layer was built, since by r²SCAN+rVV10 the whole molecule leaves within a second even at 100 °C, and no reaction that was found would leave a lasting product within an hour at 1 kPa and up to 400 °C."}}, "precursor_on_a_full_layer": {"Cu(111)": {"note": "These take the layer as given, though r²SCAN+rVV10 doesn't show it to stay at 400 or 550 °C.", "cell": "1.48 nm², with 234 atoms in the slab and its layer, 2×2 k-points and a cutoff of 510 eV", "whole_molecule": {"held_by": "no bond or hydrogen bond, going by distances", "shortest_distances_Å": {"its Cl to an inhibitor's H": 2.89}, "height_of_its_Si_above_the_undisturbed_layer's_highest_heavy_atom_Å": 3.9, "bader_charge_of_the_bound_molecule_e": 0.0, "binding_energy_eV": {"r²SCAN+rVV10": -0.32, "rev-vdW-DF2": -0.34, "optB88-vdW": -0.56, "spread": "0.24 eV (75%)"}, "vibrations": "estimated", "desorption": {"log10_rate_constant_per_second": {"r²SCAN+rVV10": ["at once", "at once", "at once"], "rev-vdW-DF2": ["at once", "at once", "at once"], "optB88-vdW": [12.9, "at once", "at once"]}}}}}, "precursor_on_a_layer_with_one_molecule_missing": {"Cu(111)": {"note": "These take the layer as given, though r²SCAN+rVV10 doesn't show it to stay at 400 or 550 °C.", "cell": "1.48 nm², with 220 atoms in the slab and its layer, 2×2 k-points and a cutoff of 510 eV", "whole_molecule": {"held_by": "no bond or hydrogen bond, going by distances", "shortest_distances_Å": {"its Cl to an inhibitor's H": 2.92}, "height_of_its_Si_above_the_undisturbed_layer's_highest_heavy_atom_Å": 3.0, "bader_charge_of_the_bound_molecule_e": 0.01, "binding_energy_eV": {"r²SCAN+rVV10": -0.57, "rev-vdW-DF2": -0.53, "optB88-vdW": -0.81, "spread": "0.28 eV (49%)"}, "vibrations": "estimated", "desorption": {"log10_rate_constant_per_second": {"r²SCAN+rVV10": [12.7, "at once", "at once"], "rev-vdW-DF2": ["at once", "at once", "at once"], "optB88-vdW": [10.4, 11.9, 12.8]}}}, "fastest_reaction_by_r²SCAN+rVV10_at_400_C": {"equation": "[C₄H₉S]* + Si₂Cl₆ → Cl* + [C₄H₉S]Si(SiCl₃)Cl₂, where the inhibitor's group is in square brackets", "sort": "an attack at the S that anchors the inhibitor, with a ligand going to the face's Cu", "lengths_at_its_top_Å": {"Si–Cl, parting": 2.19, "Si–S, forming": 2.55}, "reaction_energy_with_the_by_product_in_the_gas_eV": {"r²SCAN+rVV10": 0.51, "rev-vdW-DF2": 0.42, "optB88-vdW": 0.55, "spread": "0.13 eV (25%)"}, "desorption_barrier_of_the_by_product_eV": {"r²SCAN+rVV10": 0.48, "rev-vdW-DF2": 0.26, "optB88-vdW": 0.8, "spread": "0.54 eV (112%)"}, "vibrations": "estimated", "log10_prefactor_per_second_at_400_C": 13.0}, "other_reactions": [{"equation": "Si₂Cl₆ → Si(SiCl₃)Cl₂* + Cl*", "doubts": ["Some of these results are doubtful; see the notes after them."], "notes_on_the_results": {"doubts": ["At 400 °C its product mostly falls back.", "Its product has a Si₂Cl₅ with no bond to the face or the layer. Whether that would stay wasn't calculated."]}}, {"equation": "Si₂Cl₆ → Si₂Cl₅* + Cl*, where the product has changes beyond this equation (1 more Si–Cl bond parted and 1 Si–S bond formed with an inhibitor's S)", "doubts": ["Some of these results are doubtful; see the notes after them."], "notes_on_the_results": {"doubts": ["At 400 °C its product mostly falls back.", "The search moved inhibitors by up to 1.8 Å across the face, and the energies include that. No barrier to those moves was calculated, so the layer may block more than this shows."]}}]}}, "comparison": {"about": "These are calculated steps on ideal slabs, and no forecast of whether or where a film grows, even where the methods agree. A rule that we built on such steps called 22 of 50 published cases of selective deposition rightly (44%), where always saying “no selectivity” gets 25. What follows comes from the same states as the rates above. The precursor's uptake is how often an empty site gains it for at least a second. Where the bound molecule stays that long, every collision is assumed to count, less any that a calculated saddle before that state turns back. Otherwise it's the collisions times the chance of its likeliest reaction that leaves its central atom there. It has a range where a product can fall back or carry that atom off, or where the whole molecule, if it ignored its neighbours, would fill most sites but leaves within a second, as the further step that uses that state up takes a second or no time. Where r²SCAN+rVV10 has a by-product leave within that second, its calculated exit is the further step, and gives no range. By our own criterion the inhibitor stays where a lone molecule takes the layer's form within 100 s at 100 Pa, and then can't return to the gas within a second. A form that loses an H to a metal, or an acidic one to a bare metallic nitride's N or a metal's adsorbed O (whose hop to the metal is assumed), stays instead unless it's over 0.2 eV uphill in free energy, with that H adsorbed or gone as H₂ at 0.1 Pa, and always where we lack the H's energy. The layer is then taken to be complete, unless heat removes one of its molecules, or takes one over the top of a scission on a metal (other than a β hydrogen's), within a second, which may only thin it, and the precursor then has no rate. Nor has it where a form that wouldn't last crosses such a top, or loses one of two fragments other than H, sooner than it returns to the gas. Otherwise, where no form stays the surface is taken to be clean, though a few molecules may still break there, and where only another form does, whose layer wasn't calculated, the precursor has no rate. A layer is full by our own cut-off on what a further molecule gains, and a missing molecule's site is as it was before the inhibitor came. Further bonds, cross-links and reactions of a molecule's leftover ligands are left out, and only a few sorts of loss were searched. A form that has given off a by-product is assumed not to return, though on a hydroxylated oxide it might, by taking a neighbouring OH's proton.", "the_inhibitor's_fate": {"Cu(111)": {"r²SCAN+rVV10": ["stays", "may decompose", "thins or decomposes"], "rev-vdW-DF2": ["stays", "thins or decomposes", "thins or decomposes"], "optB88-vdW": ["stays", "thins or decomposes", "thins or decomposes"]}, "SiOCH": {"r²SCAN+rVV10": ["reacts too slowly to stay", "reacts too slowly to stay", "reacts too slowly to stay"], "rev-vdW-DF2": ["reacts too slowly to stay", "reacts too slowly to stay", "reacts too slowly to stay"], "optB88-vdW": ["reacts too slowly to stay", "reacts too slowly to stay", "reacts too slowly to stay"], "HSE06-D3(BJ)": ["reacts too slowly to stay", "reacts too slowly to stay", "reacts too slowly to stay"], "ωB97M-V": ["reacts too slowly to stay", "reacts too slowly to stay", "reacts too slowly to stay"]}}, "log10_of_the_precursor's_uptake_on_Cu(111)_over_that_on_SiOCH": {"without the inhibitor": {"r²SCAN+rVV10": [4.2, 3.6, 3.0], "rev-vdW-DF2": [2.0, 1.8, "0.0 to 1.9"], "optB88-vdW": [1.4, 1.2, "-0.7 to 1.5"], "spread": [2.8, 2.4, 3.7]}}, "at_400_C": {"the inhibitor": "By r²SCAN+rVV10, on Cu(111) the inhibitor may decompose, and on SiOCH it reacts too slowly to stay. On Cu(111) the layer's form lasts only if the H that it loses is carried off. On Cu(111) heat breaks up a better-held molecule of the layer in very roughly 10^-2 s (C₄H₉S* → C₄H₉* + S*, +1.4 eV), though its fragments lie so high, where its path ended, that they would nearly always rejoin. What that leaves can differ from the calculated gap.", "without the inhibitor": "By r²SCAN+rVV10, on Cu(111) the precursor is taken up by reacting (Si₂Cl₆ → Si(SiCl₃)Cl₂* + Cl*), at about 10^-1 s⁻¹. On Cu(111) a reaction whose path wasn't found could be faster. On SiOCH the precursor is taken up by reacting (O–H* + Si₂Cl₆ → O–Si(SiCl₃)Cl₂* + HCl), at about 10^-4 s⁻¹. Its calculated uptake is at least tenfold faster on Cu(111) by all 3 methods."}}, "run_times": {"about": "Measured hours of all the calculations that this pair draws on, most of which other records share. A card is a GPU.", "programs": ["dft", "dft", "PET-MAD-S 1.6.0", "dft-python", "simple-dftd3 1.7"], "r²SCAN+rVV10": {"core_hours": 1368.2}, "rev-vdW-DF2": {"core_hours": 229.06}, "optB88-vdW": {"core_hours": 215.88}, "HSE06-D3(BJ)": {"core_hours": 20.93, "card_hours": 0.04}, "ωB97M-V": {"core_hours": 55.13, "card_hours": 0.07}, "searches, and other runs": {"core_hours": 716.28, "card_hours": 0.24}}}